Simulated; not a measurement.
{"material": "amorphous Si₆₀Al₂₅B₁₅ oxynitride with 42% N", "nominal_atomic_percent": {"Al": 10.05, "B": 6.03, "N": 25.12, "O": 34.68, "Si": 24.12}, "how_its_cells_were_made": "The learned potential PET-MAD-S 1.6 cooled 6 melts of about 100 atoms (starting temperature 4000 to 4400 K) at 110 to 120 K/ps, with its pressure corrected to DFT's, to 45% of their starting temperature, and then to 300 K in a few ps. VASP, in r²SCAN+rVV10 without spin, then relaxed each glass's atoms and volume at 0 K. Springs kept the hot anions from pairing. So fast a quench leaves more disorder than a real glass has, and the composition may really crystallise or unmix.", "caution": "Some of these results are doubtful; see the notes after them.", "cells": 6, "density": {"method": "The volume that VASP's r²SCAN+rVV10 gave after the learned potential's quench.", "known_error": "It was 4% from the measured density (root mean square) in 45 oxide glasses and dense films.", "g_per_cm3": 2.7}, "thermal_conductivity": {"method": "Calculated by the harmonic theory of Allen and Feldman, in r²SCAN+rVV10 without spin, by our plane-wave PAW DFT code. That relaxed each cell's atoms again at its volume, to 0.003 eV/Å, and found its force constants by perturbation theory, at 500 eV and Γ. They were interpolated to 4×4×4 wavevectors, with the long-ranged forces of the Born charges. A mode's diffusivity sums its couplings to the others by the heat flux, and we gave that sum's delta function a Gaussian's standard deviation of 1.6 to 1.8 meV, which is four spacings of the lower half of the modes. The modes have Bose–Einstein statistics, and the structure is frozen at every temperature. Anharmonicity, the long free paths of sound waves, any electrons' heat and a film's interfaces are left out.", "known_error": "It usually reads low, and it failed its check on films. For about 55 bulk oxide glasses at room temperature, it gave a median 0.8 of the measured value, and 0.65 to 1.1 for eight in ten. About a quarter of those were measured as diffusivities, which we multiplied by our own heat capacities. For 19 oxide and nitride films the median was 0.8 too, but that range was 0.5 to 1.6, and it predicted the changes between one laboratory's films no better than assuming none. In–Zn and In–Ga–Zn oxides read 0.45 to 0.75, and no oxide of Hf or Zr could be checked. Other temperatures are nearly unchecked, and the cold values can be much lower still, as Si₃N₄'s was at 100 K.", "numerical_tests": "In tests on three to fourteen oxide cells each, other k-points, a higher cutoff or HSE06 moved the value at 300 K by under 2%. Twice the atoms moved Al₂O₃'s by 2%, and SiO₂'s by −1 ± 8%. VASP's force constants, with our own sum, agreed within 3% in two cells.", "cautions": ["Some of these results are doubtful; see the notes after them."], "at_300_k_w_per_m_k": 1.09, "its_standard_error_over_the_cells": 0.03, "by_cell_at_300_k_w_per_m_k": {"1": 0.995, "2": 1.13, "3": 1.04, "4": 1.18, "5": 1.07, "6": 1.11}, "thermal_diffusivity_at_300_k_mm2_per_s": 0.541, "by_temperature_w_per_m_k": {"100 K": 0.442, "150 K": 0.679, "200 K": 0.856, "250 K": 0.988, "300 K": 1.09, "400 K": 1.22, "500 K": 1.31, "600 K": 1.36}, "notes_on_the_results": {"cautions": ["In cell 4, halving or doubling the Gaussian changes the value at 100 K by 12%."]}}, "minimum_thermal_conductivity": {"method": "Cahill and Pohl's formula, for comparison, with the speeds of sound from Voigt's averages of VASP's r²SCAN+rVV10 elastic constants. For those a learned potential proposed how the ions follow a strain.", "known_error": "For about 75 oxides and nitrides, the value at 300 K was a median 1.0 times the measured one, and 0.7 to 1.6 for eight in ten. Such cells' Young's moduli average about a fifth under the measured ones, so the speeds are probably a tenth low.", "longitudinal_and_transverse_speeds_km_per_s": [7.78, 4.45], "at_300_k_w_per_m_k": 1.4, "at_high_temperature_w_per_m_k": 1.8}, "thermodynamics": {"method": "Our harmonic sums over the same r²SCAN+rVV10 modes of our DFT code, at constant volume.", "known_error": "They weren't checked against measurements. They leave out anharmonicity, expansion, the glass transition and the configurational entropy.", "heat_capacity_j_per_g_k": {"100 K": 0.217, "150 K": 0.376, "200 K": 0.518, "250 K": 0.641, "300 K": 0.744, "400 K": 0.9, "500 K": 1.01, "600 K": 1.08}, "vibrational_entropy_at_300_k_j_per_k_and_mole_of_atoms": 11.8, "zero_point_energy_mev_per_atom": 108.0}, "vibrations": {"method": "Our sums over the same harmonic r²SCAN+rVV10 modes and Allen–Feldman diffusivities of our DFT code, with the cells pooled. A participation ratio is 1 where all atoms share a mode's energy equally.", "known_error": "They weren't checked against measurements. In four cells of various glasses, VASP's wavenumbers agreed within about 5 cm⁻¹ (root mean square). So small a cell describes the lowest band poorly, and overstates a localised mode's participation ratio.", "columns": ["per cent of the modes", "their mean diffusivity in mm²/s", "per cent of the conductivity at 300 K", "their mean participation ratio at Γ", "per cent of the infrared intensity at Γ, by the Born charges of every cell"], "by_wavenumber_per_cm": {"0 to 100": [2.4, 1.277, 10.0, 0.36, 0.1], "100 to 200": [9.7, 0.755, 22.5, 0.47, 0.6], "200 to 300": [12.7, 0.645, 23.4, 0.45, 1.8], "300 to 400": [12.6, 0.555, 18.0, 0.47, 4.0], "400 to 500": [11.0, 0.44, 10.9, 0.45, 6.4], "500 to 600": [8.2, 0.371, 5.8, 0.39, 5.8], "600 to 700": [8.0, 0.306, 3.7, 0.32, 7.3], "700 to 800": [8.1, 0.252, 2.5, 0.31, 10.5], "800 to 900": [6.5, 0.204, 1.3, 0.22, 12.9], "900 to 1000": [6.4, 0.16, 0.7, 0.16, 14.6], "1000 to 1100": [6.3, 0.218, 0.7, 0.16, 16.3], "1100 to 1200": [4.2, 0.207, 0.4, 0.12, 8.4], "1200 to 1300": [2.0, 0.159, 0.1, 0.07, 4.3], "1300 to 1400": [0.9, 0.136, 0.0, 0.04, 2.9], "1400 to 1500": [0.7, 0.077, 0.0, 0.03, 2.6], "1500 to 1600": [0.1, 0.103, 0.0, 0.03, 0.4], "1800 to 1900": [0.1, 0.03, 0.0, 0.02, 0.7], "1900 to 2000": [0.1, 0.028, 0.0, 0.02, 0.4]}}, "dielectric_response": {"method": "Perturbation theory in r²SCAN+rVV10 by our DFT code, on a shifted 2×2×2 mesh, with the ions' part from the harmonic modes at Γ. One soft mode can dominate that part in a cell, so these are medians over every cell.", "known_error": "These weren't themselves checked against measurements. In 356 oxide cells both constants were a median 2% above those of a method in VASP, whose static constant erred by about 25% against measured oxides. That one was 1.6 to 1.8 times too high for five of nine films with much La or Zr, and only 0.4 to 0.6 of the four highest measured constants, those of Nb₂O₅, SrTa₂O₆, LaLuO₃ and a bismuth borate.", "electronic_dielectric_constant": 3.08, "static_dielectric_constant": 6.64, "mean_born_charges_e": {"Al": 2.77, "B": 2.1, "N": -2.15, "O": -1.84, "Si": 3.19}}, "notes_on_the_results": {"caution": ["In these cells, as last relaxed in r²SCAN+rVV10 by our DFT code, boron has only two neighbours within 2 Å at 3 of 36 sites. The learned potential's fast quench often leaves such atoms, which a real glass needn't have. In r²SCAN+rVV10, cells with them typically have a harmonic mode at 1,800 to 2,100 cm⁻¹, which cells without them lack."]}, "run_times": ["r²SCAN+rVV10 relaxation, perturbation theory with a field and Allen–Feldman sums in our DFT code, 6 runs (97 to 102 atoms): 309 to 397 s each on 16 vCPUs (AMD EPYC)."]}